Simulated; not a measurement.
{"series": "Ions by the loss of X from Ti(NMe2)2X2, in the gas", "what_changes": "the ligand X", "about": "These values are gathered from the members' own records, and the series may have further members that aren't given here. A pair of members is compared in the methods that have both. The methods disagree on it if two put it in opposite orders, each by more than any stated margin, and it's otherwise too close to tell if one is within that margin. Signs are counted likewise. A percentage is null where the mean size is within the margin. Agreement between methods doesn't show that they're right.", "quantities": [{"quantity": "the threshold at 0 K of dissociative attachment, with the electron on what is lost, in eV", "methods_and_checks": ["A threshold is the least energy that an electron has to bring for the parts at rest, with no barrier or resonance calculated, and a negative one means that the step gives out energy. Single points in PySCF, in a triple-zeta basis with diffuse functions (quadruple zeta for CCSD(T)), on ωB97X-D3(BJ) structures, with a shared spin–orbit shift and, unless the value is vertical, zero-point energy. A member may never have been made. Each ion has the lowest form that any start reached. Other isomers weren't searched for, and may lie lower. Thresholds of attachment aren't checked against measurements."], "members": [{"member": "e⁻ + TiF2(NMe2)2 → TiF(NMe2)2 + F⁻ (X = F)", "ωB97M-V": 2.65, "PBE0-D3(BJ)": 2.73, "r²SCAN-D4": 3.0, "B2GP-PLYP-D3(BJ)": 2.86}, {"member": "e⁻ + TiCl2(NMe2)2 → TiCl(NMe2)2 + Cl⁻ (X = Cl)", "ωB97M-V": 0.79, "PBE0-D3(BJ)": 0.95, "r²SCAN-D4": 1.17, "B2GP-PLYP-D3(BJ)": 1.25}, {"member": "e⁻ + Ti(NH2)2(NMe2)2 → Ti(NH2)(NMe2)2 + NH2⁻ (X = NH2, amido)", "ωB97M-V": 2.99, "PBE0-D3(BJ)": 3.1, "r²SCAN-D4": 3.22, "B2GP-PLYP-D3(BJ)": 3.26}, {"member": "e⁻ + Ti(NMe2)2(OH)2 → Ti(NMe2)2(OH) + OH⁻ (X = OH, hydroxo)", "ωB97M-V": 2.97, "PBE0-D3(BJ)": 3.09, "r²SCAN-D4": 3.28, "B2GP-PLYP-D3(BJ)": 3.2}], "agreement": {"margin": 0.05, "all methods": {"on_each_member's_sign": {"agree": 4, "disagree": 0}, "on_each_pair's_order": {"agree": 5, "disagree": 1}}, "PBE0-D3(BJ) against ωB97M-V": {"on_each_member's_sign": {"agree": 4, "disagree": 0}, "on_each_pair's_order": {"agree": 5, "disagree": 0, "too_close_to_tell": 1}, "mean_difference": 0.117, "mean_absolute_difference_as_percent_of_the_mean_size": 5.0, "mean_absolute_difference_in_changes_between_members_as_percent_of_their_mean_size": 3.6}, "r²SCAN-D4 against ωB97M-V": {"on_each_member's_sign": {"agree": 4, "disagree": 0}, "on_each_pair's_order": {"agree": 5, "disagree": 0, "too_close_to_tell": 1}, "mean_difference": 0.317, "mean_absolute_difference_as_percent_of_the_mean_size": 13.5, "mean_absolute_difference_in_changes_between_members_as_percent_of_their_mean_size": 7.1}, "B2GP-PLYP-D3(BJ) against ωB97M-V": {"on_each_member's_sign": {"agree": 4, "disagree": 0}, "on_each_pair's_order": {"agree": 5, "disagree": 0, "too_close_to_tell": 1}, "mean_difference": 0.292, "mean_absolute_difference_as_percent_of_the_mean_size": 12.4, "mean_absolute_difference_in_changes_between_members_as_percent_of_their_mean_size": 11.4}}}, {"quantity": "the threshold at 0 K of dissociative ionisation, in eV", "methods_and_checks": ["A threshold is the least energy that an electron has to bring for the parts at rest, with no barrier or resonance calculated, and a negative one means that the step gives out energy. Single points in PySCF, in a triple-zeta basis with diffuse functions (quadruple zeta for CCSD(T)), on ωB97X-D3(BJ) structures, with a shared spin–orbit shift and, unless the value is vertical, zero-point energy. A member may never have been made. Each ion has the lowest form that any start reached. Other isomers weren't searched for, and may lie lower. The check that follows covers only the members that are marked as within it. On 16 measured thresholds of dissociative ionisation (of halomethanes, three hydrides and three carbonyls), ωB97M-V is off by a mean of 0.25 eV (2.1%), which passes the limit of 3% that was set beforehand, as do its trends."], "members": [{"member": "e⁻ + TiCl2(NMe2)2 → TiCl(NMe2)2⁺ + Cl + 2 e⁻ (X = Cl)", "ωB97M-V": 11.04, "PBE0-D3(BJ)": 10.98, "r²SCAN-D4": 11.03, "B2GP-PLYP-D3(BJ)": 10.97}, {"member": "e⁻ + Ti(NH2)2(NMe2)2 → Ti(NH2)(NMe2)2⁺ + NH2 + 2 e⁻ (X = NH2, amido)", "ωB97M-V": 9.6, "PBE0-D3(BJ)": 9.45, "r²SCAN-D4": 9.4, "B2GP-PLYP-D3(BJ)": 9.48}, {"member": "e⁻ + Ti(NMe2)2(OH)2 → Ti(NMe2)2(OH)⁺ + OH + 2 e⁻ (X = OH, hydroxo)", "ωB97M-V": 10.83, "PBE0-D3(BJ)": 10.68, "r²SCAN-D4": 10.71, "B2GP-PLYP-D3(BJ)": 10.72}], "agreement": {"margin": 0.05, "all methods": {"on_each_member's_sign": {"agree": 3, "disagree": 0}, "on_each_pair's_order": {"agree": 3, "disagree": 0}}, "PBE0-D3(BJ) against ωB97M-V": {"on_each_member's_sign": {"agree": 3, "disagree": 0}, "on_each_pair's_order": {"agree": 3, "disagree": 0}, "mean_difference": -0.12, "mean_absolute_difference_as_percent_of_the_mean_size": 1.1, "mean_absolute_difference_in_changes_between_members_as_percent_of_their_mean_size": 6.3}, "r²SCAN-D4 against ωB97M-V": {"on_each_member's_sign": {"agree": 3, "disagree": 0}, "on_each_pair's_order": {"agree": 3, "disagree": 0}, "mean_difference": -0.11, "mean_absolute_difference_as_percent_of_the_mean_size": 1.0, "mean_absolute_difference_in_changes_between_members_as_percent_of_their_mean_size": 13.2}, "B2GP-PLYP-D3(BJ) against ωB97M-V": {"on_each_member's_sign": {"agree": 3, "disagree": 0}, "on_each_pair's_order": {"agree": 3, "disagree": 0}, "mean_difference": -0.1, "mean_absolute_difference_as_percent_of_the_mean_size": 1.0, "mean_absolute_difference_in_changes_between_members_as_percent_of_their_mean_size": 3.5}}}, {"quantity": "the threshold at 0 K of dissociative attachment, with the electron on what remains, in eV", "methods_and_checks": ["A threshold is the least energy that an electron has to bring for the parts at rest, with no barrier or resonance calculated, and a negative one means that the step gives out energy. Single points in PySCF, in a triple-zeta basis with diffuse functions (quadruple zeta for CCSD(T)), on ωB97X-D3(BJ) structures, with a shared spin–orbit shift and, unless the value is vertical, zero-point energy. A member may never have been made. Each ion has the lowest form that any start reached. Other isomers weren't searched for, and may lie lower. Thresholds of attachment aren't checked against measurements."], "members": [{"member": "e⁻ + TiCl2(NMe2)2 → TiCl(NMe2)2⁻ + Cl (X = Cl)", "note": "The singlet of TiCl(NMe2)2⁻ lies too close to its triplet to be sure of its spin.", "ωB97M-V": 3.75, "PBE0-D3(BJ)": 3.89, "r²SCAN-D4": 4.27, "B2GP-PLYP-D3(BJ)": 4.31}, {"member": "e⁻ + Ti(NH2)2(NMe2)2 → Ti(NH2)(NMe2)2⁻ + NH2 (X = NH2, amido)", "note": "The singlet of Ti(NH2)(NMe2)2⁻ lies too close to its triplet to be sure of its spin.", "ωB97M-V": 3.69, "PBE0-D3(BJ)": 3.63, "r²SCAN-D4": 3.8, "B2GP-PLYP-D3(BJ)": 3.99}, {"member": "e⁻ + Ti(NMe2)2(OH)2 → Ti(NMe2)2(OH)⁻ + OH (X = OH, hydroxo)", "note": "The methods disagree on the spin of Ti(NMe2)2(OH)⁻: the triplet is lower in PBE0-D3(BJ) and B2GP-PLYP-D3(BJ), by up to 0.10 eV. The relaxed Ti(NMe2)2(OH)⁻ is taken as the singlet in every method. In ωB97M-V, Ti(NMe2)2(OH)⁻ is a mixture of spins (⟨S²⟩ is 0.16, against 0.00 for a pure singlet), and no energy is corrected for that.", "ωB97M-V": 4.66, "PBE0-D3(BJ)": 4.75, "r²SCAN-D4": 4.91, "B2GP-PLYP-D3(BJ)": 5.1}], "agreement": {"margin": 0.05, "all methods": {"on_each_member's_sign": {"agree": 3, "disagree": 0}, "on_each_pair's_order": {"agree": 3, "disagree": 0}}, "PBE0-D3(BJ) against ωB97M-V": {"on_each_member's_sign": {"agree": 3, "disagree": 0}, "on_each_pair's_order": {"agree": 3, "disagree": 0}, "mean_difference": 0.0567, "mean_absolute_difference_as_percent_of_the_mean_size": 2.4, "mean_absolute_difference_in_changes_between_members_as_percent_of_their_mean_size": 20.6}, "r²SCAN-D4 against ωB97M-V": {"on_each_member's_sign": {"agree": 3, "disagree": 0}, "on_each_pair's_order": {"agree": 3, "disagree": 0}, "mean_difference": 0.293, "mean_absolute_difference_as_percent_of_the_mean_size": 7.3, "mean_absolute_difference_in_changes_between_members_as_percent_of_their_mean_size": 42.3}, "B2GP-PLYP-D3(BJ) against ωB97M-V": {"on_each_member's_sign": {"agree": 3, "disagree": 0}, "on_each_pair's_order": {"agree": 3, "disagree": 0}, "mean_difference": 0.433, "mean_absolute_difference_as_percent_of_the_mean_size": 10.7, "mean_absolute_difference_in_changes_between_members_as_percent_of_their_mean_size": 26.8}}}]}